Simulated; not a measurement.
{"formula": "AgMnIn4S8", "space_group": "R3m", "property": "core-level binding energy in X-ray photoemission", "of": {"line": "Ag 3d5/2"}, "method": {"name": "HSE06 without the valence electrons' spin–orbit coupling, with a core electron lifted to the Fermi level on one atom in a supercell of 56 atoms, and the valence electrons relaxed (ΔSCF)", "program": "dft", "known_error": "In our tests without moments, this calculation in HSE06 put 15 measured lines of elements past Ti too low by 0.4 to 2.8 eV, so only differences between one element's crystals should be set against measurements."}, "notes": ["The spins were started in the crystal's ferromagnetic order.", "The energies are the calculation's own, with no measured line to set their scale. In the supercell, the DFT code's search for a lower state of the electrons was off. Satellites, vibrations and surfaces are left out.", "The remaining notes are on the crystal's structure and ground state.", "Without a U, r²SCAN can turn an insulating sulfide or selenide with moments into a metal, as r²SCAN did GaV₄S₈ in our tests, though most such metals had no gap in HSE06 either.", "r²SCAN can give a metal moments that are too large, or that the real one lacks, and can choose the wrong order."], "caution": "The crystal's structure or ground state is in some doubt; see the notes after the results.", "structure": {"cell": {"a": 7.628, "c": 18.514}, "sites": [["Ag", "3a", 0, 0, 0], ["Mn", "3a", 0, 0, 0.3742], ["In", "3a", 0, 0, 0.7569], ["In", "9b", 0.16, 0.84, 0.2146], ["S", "3a", 0, 0, 0.1364], ["S", "3a", 0, 0, 0.6211], ["S", "9b", 0.1517, 0.8483, 0.4628], ["S", "9b", 0.1815, 0.8185, 0.9656]], "relaxed_in": "r²SCAN", "starting_structure": "a calculated one from the Alexandria database"}, "values": {"binding_energy_from_the_fermi_level_eV": 364.69, "counted_from": "the Fermi level"}, "ground_state": {"method": "r²SCAN", "program": "dft", "energy_above_hull_meV_per_atom": 23, "magnetic_order": "ferromagnetic"}, "notes_on_the_results": {"notes": ["The same calculation in plain r²SCAN gives 367.41 eV. Part of that difference is the core's own, and alike in all of the element's crystals.", "The remaining notes are on the crystal's structure and ground state.", "The Mn ions lie on a symmetry axis and, by a rough count from the net moment, may have their d level partly filled. Uniform strains that split it led to no clearly lower state, but no run started from a Jahn–Teller distortion that alternates from ion to ion. So r²SCAN could have missed a gap that needs such a distortion, or an order of the orbitals or charges."]}, "run_times": {"this_property": ["HSE06 single point (14 atoms, 108 k-points, spin-polarised): 4.0 min on 16 vCPUs (Intel Xeon).", "HSE06 ΔSCF core-level binding energy from a ground state and a core-hole run (56 atoms, 3×3×3 k-mesh, spin-polarised): 49 min on 32 vCPUs (Intel Xeon).", "r²SCAN single point (14 atoms, 108 k-points, spin-polarised): 23 s on 4 vCPUs (Intel Xeon).", "r²SCAN ΔSCF core-level binding energy from a ground state and a core-hole run (56 atoms, 3×3×3 k-mesh, spin-polarised): 3.9 min on 16 vCPUs (AMD EPYC).", "Together these used 28 vCPU-hours."]}}